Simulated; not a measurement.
{"material": "Imm2 Cu₂GeTe₃(121) on P4/mmm FePt(101)", "family": "joints between two conductors", "design": {"substrate": "FePt", "film": "Cu2GeTe3", "fit": 1}, "method": "One abrupt interface between two stoichiometric slabs in vacuum, at 0 K, with the film strained to the substrate. Indices are on the axes of each space group's standard setting. Each crystal was relaxed beforehand in r²SCAN+rVV10 in VASP. The learned potential PET-MAD ranked its faces and endings, and with D3 chose the arrangement, and but for magnetic metals and some other magnets set the film's thinning and inner displacements and each slab's far face, which DFT holds as they are. r²SCAN+rVV10 in our DFT code (PAW, 480 eV, dipole correction) relaxed up to 6 Å on each side of the interface, and the same atoms of each slab alone, for up to three pairs of endings. The values are those of the pair with the highest work of separation less the cost of its two cuts, which is the potential's less what the bare slabs gain in DFT.", "check_against_measurements": {"summary": "The works were compared with published values for 30 pairs. The 6 pairs of solid elements, whose values rest on estimated surface energies, were 0.27 J/m² off (root mean square), but the 24 of a metal on a carbide, nitride or boride, mostly measured as liquid drops and then raised by 28% (the median by which the solid metals' calculated surface energies exceed their liquids' measured surface tensions), were 1.3 J/m² too high on average, and their differences hardly beat predicting none (1.15 against 1.26 J/m²). The work functions of 41 faces, nearly all of elements, were 0.31 eV off, and 0.11 eV too low on average. Works between other compounds, and the distance, are unchecked. About a fifth of the library was added after this comparison: most of its magnets, ordered alloys and semimetals, every crystal of over 24 atoms, and those with Pr, Nd or a noble gas.", "properties": {"work of separation": {"bar": "missed, with an error in a change of 1.18 J/m², against a bar of 0.45 and 1.44 for predicting no change", "least_change_taken_as_resolved": "1.45 J/m²"}, "contact potential": {"bar": "missed, with an error in a change of 0.41 eV, against a bar of 0.30 and 0.82 for predicting no change", "least_change_taken_as_resolved": "0.45 eV"}}}, "warnings": ["Nothing tests how far the two crystals would react in time, or whether this interface could be grown. Other faces, endings or oxygen contents can give very different values."], "caution": "Some of these results are doubtful; see the notes after them.", "substrate": {"formula": "FePt", "space_group": "P4/mmm", "lattice_lengths_A": [2.727, 2.727, 3.709], "face": "(101)", "cells_in_the_ending": 1, "outer_planes_before_relaxing": "FePt, FePt at 2.2 Å", "on_the_relaxed_bare_face": "each element's outermost atom lies at a depth of 0.0 Å for Fe and 0.3 Å for Pt", "bare_work_function_eV": 4.82}, "film": {"formula": "Cu2GeTe3", "space_group": "Imm2", "lattice_lengths_A": [4.28, 12.592, 5.886], "face": "(121)", "cells_in_the_ending": 1, "outer_planes_before_relaxing": "Te, Ge at 0.3 Å, CuTe at 1.1 Å, CuTe at 2.2 Å", "on_the_relaxed_bare_face": "each element's outermost atom lies at a depth of 0.0 Å for Te, 1.4 Å for Ge and 2.0 Å for Cu", "note": "The lattice lengths are the unstrained crystal's, and the bare levels the strained film's.", "bare_work_function_eV": 4.46}, "fit": "1 cell of Cu₂GeTe₃(121) on 4 of FePt(101), with [1-11] along [1-2-1], in 50.2 Å² and 72 atoms; the film is strained by −1.3% and −2.7% in the plane and +1.9% along its normal", "values": {"work_of_separation_J_per_m2": 1.76, "shortest_distance_across_A": 2.43, "contact_potential_eV": -0.37}, "standard_errors": {}, "definitions": {"work_of_separation_J_per_m2": "The energy to part the interface into two relaxed slabs, with the film still strained.", "shortest_distance_across_A": "The shortest distance between an atom of the substrate and one of the film.", "contact_potential_eV": "The film's work function less the substrate's, on the bare faces that join."}, "search": ["the learned potential PET-MAD, with D3's dispersion, relaxed 32 placings, and has a work of separation of 2.30 J/m² for this one", "FePt ends, before relaxing and in one cell of its face, in FePt, FePt at 2.2 Å", "Cu₂GeTe₃ ends, before relaxing and in one cell of its face, in Te, Ge at 0.3 Å, CuTe at 1.1 Å, CuTe at 2.2 Å", "FePt's (101) is (111) on the fcc-like axes that are often used for it", "the potential has no spin, and was given Cr in place of Fe", "in the search, ferromagnetic FePt kept its bulk's structure throughout"], "other_endings": [], "bonding": "shortest distance across 2.43 Å (Ge–Fe, the film's atom first); contacts within 1.17 times their covalent radii and 0.7 Å of both atoms' shortest: Ge–Fe 4.0 per nm² at 2.43–2.46 Å, Ge–Pt 2.0 per nm² at 2.53 Å, Te–Pt 4.0 per nm² at 2.62–2.69 Å, Te–Fe 8.0 per nm² at 2.64–2.70 Å, Cu–Pt 2.0 per nm² at 2.67 Å, Cu–Fe 4.0 per nm² at 2.70–2.76 Å", "structure": {"cell_A": [[5.454, 4.604, 0.0], [-5.454, 4.604, 0.0], [0.0, 0.0, 38.4]], "symbols": "Fe Pt Fe Pt Fe Pt Fe Pt Fe Pt Fe Pt Fe Pt Fe Pt Fe Pt Fe Pt Fe Pt Fe Pt Fe Pt Fe Pt Fe Pt Fe Pt Fe Pt Fe Pt Fe Pt Fe Pt Fe Pt Fe Pt Fe Pt Fe Pt Cu Te Cu Te Ge Te Cu Te Cu Te Ge Te Cu Te Cu Te Ge Te Cu Te Cu Te Ge Te", "substrate_atoms": 48, "positions_from_the_learned_potential_A": [[-2.73, 5.73, 7.05], [-1.36, 8.04, 7.05], [2.73, 2.75, 9.25], [-1.36, 5.05, 9.25], [2.73, 4.36, 11.44], [-1.36, 6.66, 11.44], [-2.73, 5.98, 13.64], [4.09, 3.67, 13.64], [2.73, 2.99, 15.84], [-1.36, 5.29, 15.84], [-2.73, 4.6, 18.04], [-1.36, 6.91, 18.04], [-0.0, 1.13, 7.05], [1.36, 3.43, 7.05], [-0.0, 2.75, 9.25], [-4.09, 5.05, 9.25], [0.0, 4.36, 11.44], [1.36, 2.06, 11.44], [-0.0, 1.37, 13.64], [1.36, 3.67, 13.64], [0.0, 2.99, 15.84], [-4.09, 5.29, 15.84], [0.0, 0.0, 18.04], [1.36, 2.3, 18.04], [0.0, 5.73, 7.05], [1.36, 8.04, 7.05], [-0.0, 7.35, 9.25], [1.36, 5.05, 9.25], [-0.0, 8.96, 11.44], [1.36, 6.66, 11.44], [-0.0, 5.98, 13.64], [-4.09, 3.67, 13.64], [0.0, 7.59, 15.84], [1.36, 5.29, 15.84], [0.0, 4.6, 18.04], [1.36, 6.91, 18.04], [2.73, 5.73, 7.05], [-1.36, 3.43, 7.05], [-2.73, 2.75, 9.25], [4.09, 5.05, 9.25], [-2.73, 4.36, 11.44], [-1.36, 2.06, 11.44], [2.73, 5.98, 13.64], [-1.36, 3.67, 13.64], [-2.73, 2.99, 15.84], [4.09, 5.29, 15.84], [2.73, 4.6, 18.04], [-1.36, 2.3, 18.04], [0.67, 8.02, 30.41], [-1.26, 6.92, 31.35], [2.88, 3.8, 29.76], [0.48, 3.31, 30.26], [-0.98, 5.23, 29.4], [-3.36, 4.4, 28.73], [0.64, 1.83, 28.23], [3.74, 5.37, 28.0], [2.15, 7.09, 27.07], [-0.18, 6.14, 26.92], [3.63, 3.51, 26.19], [1.26, 2.5, 25.87], [-0.1, 4.45, 24.92], [-2.42, 3.4, 24.84], [-4.07, 5.17, 24.25], [4.5, 4.28, 23.86], [3.17, 6.41, 22.71], [0.71, 5.37, 22.61], [-1.25, 6.91, 22.25], [1.68, 1.89, 22.09], [1.31, 3.94, 20.27], [-1.34, 3.83, 20.12], [-4.07, 5.27, 19.9], [4.05, 3.9, 20.14]], "relaxed_positions_A": [[-2.73, 5.73, 7.05], [-1.36, 8.04, 7.05], [2.73, 2.75, 9.25], [-1.36, 5.05, 9.25], [2.73, 4.36, 11.44], [-1.36, 6.66, 11.44], [-2.72, 5.96, 13.65], [4.09, 3.65, 13.63], [2.73, 2.88, 15.83], [-1.35, 5.21, 15.85], [-2.69, 4.51, 17.94], [-1.35, 6.83, 18.05], [0.0, 1.13, 7.05], [1.36, 3.43, 7.05], [0.0, 2.75, 9.25], [-4.09, 5.05, 9.25], [0.0, 4.36, 11.44], [1.36, 2.06, 11.44], [-0.01, 1.35, 13.65], [1.36, 3.65, 13.64], [-0.0, 2.88, 15.83], [-4.09, 5.23, 15.85], [0.01, -0.09, 17.94], [1.37, 2.28, 18.13], [0.0, 5.73, 7.05], [1.36, 8.04, 7.05], [0.0, 7.35, 9.25], [1.36, 5.05, 9.25], [0.0, 8.96, 11.44], [1.36, 6.66, 11.44], [0.01, 5.96, 13.65], [-4.09, 3.66, 13.64], [0.0, 7.49, 15.83], [1.36, 5.17, 15.86], [0.04, 4.58, 18.05], [1.37, 6.89, 17.99], [2.73, 5.73, 7.05], [-1.36, 3.43, 7.05], [-2.73, 2.75, 9.25], [4.09, 5.05, 9.25], [-2.73, 4.36, 11.44], [-1.36, 2.06, 11.44], [2.72, 5.96, 13.65], [-1.36, 3.66, 13.63], [-2.72, 2.88, 15.82], [4.08, 5.19, 15.84], [2.66, 4.57, 18.05], [-1.37, 2.18, 18.02], [0.62, 8.05, 30.41], [-1.31, 6.95, 31.35], [2.83, 3.83, 29.75], [0.43, 3.34, 30.26], [-1.02, 5.26, 29.4], [-3.4, 4.43, 28.73], [0.59, 1.86, 28.23], [3.7, 5.4, 28.0], [2.11, 7.12, 27.07], [-0.22, 6.18, 26.92], [3.58, 3.55, 26.19], [1.22, 2.54, 25.87], [-0.14, 4.48, 24.87], [-2.47, 3.42, 24.83], [-4.11, 5.22, 24.27], [4.49, 4.28, 23.87], [3.15, 6.42, 22.72], [0.7, 5.35, 22.56], [-1.24, 6.93, 22.27], [1.74, 1.79, 22.05], [1.29, 3.82, 20.32], [-1.38, 3.72, 20.15], [-4.04, 5.05, 19.88], [4.07, 3.89, 20.17]], "largest_force_eV_per_A": 0.068}, "notes_on_the_results": {"warnings": ["The joined cell has rearranged, moving an atom of Te in Cu₂GeTe₃ by 1.3 Å, and another search could end elsewhere.", "In the joined cell, through much of the slab of Cu₂GeTe₃, some distances between neighbours have changed by about 0.5 Å beyond any strain, so it may no longer have the structure that is named."]}, "run_times": ["structure search with the learned potential PET-MAD and D3 (72 atoms): 164 s on 16 vCPUs (AMD EPYC).", "r²SCAN+rVV10 relaxation of a slab in our DFT code, 3 runs (24 to 72 atoms): 70 to 526 s each on 16 vCPUs (AMD EPYC, Intel Xeon).", "r²SCAN+rVV10 single point of a slab in our DFT code (72 atoms): 534 s on 60 vCPUs (AMD EPYC).", "r²SCAN+rVV10 single point of a slab in our DFT code, 2 runs (24 to 48 atoms): 65 to 188 s each on 16 vCPUs (AMD EPYC, Intel Xeon)."]}